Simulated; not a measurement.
{"material": "monolayer h-BN on TiN(110)", "family": "monolayer boron nitride on conductors", "design": {"channel": "h-BN", "contact": "TiN", "face": "(110)"}, "system": "monolayer h-BN on TiN(110)", "channel": "h-BN", "contact": "TiN", "contact_structure": "rock salt", "contact_face": "(110)", "method": "One unstrained sheet on a slab of the contact, relaxed in r²SCAN+rVV10 by our DFT code, with 0.1 eV of Gaussian smearing, from a structure that the learned potential PET-MAD had chosen and relaxed. The free sheet's HSE06 band edges, with spin–orbit shifts from r²SCAN in VASP, are placed by the electrostatic potential at the sheet's innermost atoms. The values are the cells' weighted mean.", "check_against_measurements": {"summary": "Against published spectra on nine clean conductors (graphite, and faces of Cu, Ni, Pt, Ir, Rh and Ru, such as those of Fernandez et al.), the hole barriers were all too low, by 0.49 eV on average. The change from one contact to another was 0.40 eV off (root mean square), against 0.93 for predicting no change, or 0.39 against 0.52 without Ni. Rh counts at the upper of its two bands, and Ru at an upper band that was read by eye from a figure of Brugger et al. (2008). With the value that they state, the change is 1.14 eV off, against 1.44. A tenth measured contact gave no result. The other properties, the metallic compounds and the layered conductors but graphite weren't compared. These figures are from single relaxations, with no second start close to the contact.", "properties": {"hole barrier": {"bar": "missed, with an error in a change of 1.14 eV if Ru counts at its source's own value, against a bar of 0.40 and 1.44 for predicting no change, though the least resolved change rests on the 0.40 eV that its upper band gives", "least_change_taken_as_resolved": "0.4 eV"}}}, "known_limit": "A grown sheet's large moiré, with its tightly and loosely bound regions, isn't represented. Free h-BN's calculated conduction edge lies at Γ and near the vacuum level, so it is probably a diffuse state outside the sheet, which a contact would move. It was shifted rigidly all the same. The barrier to the sheet's own band at K is about 0.5 eV higher. The relaxation finds one minimum, from a learned potential's choice, though the sheet may have both a close one and a distant one.", "limits": "This is an ideal, clean and static contact to an undoped sheet, unlike a metal that is evaporated straight onto one. The free sheet's edges are moved rigidly, which leaves out the contact's screening of the gap and the mixing of their states. Barriers read from transistors can be far lower. Only pure Fe, Co and Ni have spin, and no charge density wave is looked for. The sheet can shift one thin slab's work function by up to about 0.3 eV.", "definitions": "The electron barrier is the sheet's conduction edge less the Fermi level, and the hole barrier the Fermi level less its valence edge. The spacing is between the two facing planes of atoms. The work of separation parts the two without letting either relax.", "free_sheet": {"structure": "honeycomb", "lattice_A": [2.499, 2.499], "ionisation_energy_eV": 6.576, "electron_affinity_eV": 0.955}, "values": {"electron_barrier_eV": 1.401, "hole_barrier_eV": 4.22, "work_function_of_slab_underside_eV": 3.072, "vacuum_level_change_on_adding_sheet_eV": -0.452, "rigid_work_of_separation_J_per_m2": 0.746, "spacing_between_outer_planes_A": 2.659}, "cells": [{"contact_thickness": "6 planes", "contact_strains": [0.0247, 0.004], "area_A2": 64.92, "weight": 0.5, "values": {"electron_barrier_eV": 1.413, "hole_barrier_eV": 4.207, "work_function_of_slab_underside_eV": 3.049, "vacuum_level_change_on_adding_sheet_eV": -0.416, "rigid_work_of_separation_J_per_m2": 0.751, "spacing_between_outer_planes_A": 2.656}, "largest_force_eV_per_A": 0.009, "structure_from_learned_potential": {"cell_A": [[-7.498, 0.0, 0.0], [2.499, -8.658, 0.0], [0.0, 0.0, 24.157]], "symbols": ["B", "N", "B", "N", "B", "N", "B", "N", "B", "N", "B", "N", "B", "N", "B", "N", "B", "N", "B", "N", "B", "N", "B", "N", "Ti", "Ti", "Ti", "Ti", "Ti", "N", "N", "N", "N", "N", "Ti", "Ti", "Ti", "Ti", "Ti", "N", "N", "N", "N", "N", "Ti", "Ti", "Ti", "Ti", "Ti", "N", "N", "N", "N", "N", "Ti", "Ti", "Ti", "Ti", "Ti", "N", "N", "N", "N", "N", "Ti", "Ti", "Ti", "Ti", "Ti", "N", "N", "N", "N", "N", "Ti", "Ti", "Ti", "Ti", "Ti", "N", "N", "N", "N", "N"], "positions_A": [[-6.252, -12.52, 16.897], [-6.241, -11.077, 17.011], [-7.486, -10.356, 17.054], [-7.489, -8.914, 17.058], [-8.743, -8.206, 16.979], [-8.745, -6.757, 16.85], [-3.74, -12.516, 16.928], [-3.746, -11.083, 17.067], [-4.989, -10.369, 16.935], [-4.998, -8.913, 16.754], [-6.248, -8.177, 16.98], [-6.237, -6.749, 17.157], [-7.478, -6.042, 16.962], [-7.49, -4.599, 16.78], [-1.232, -12.53, 16.942], [-1.238, -11.074, 16.822], [-2.502, -10.349, 16.982], [-2.496, -8.919, 17.068], [-3.733, -8.197, 16.91], [-3.74, -6.749, 16.934], [-4.998, -6.032, 17.001], [-4.992, -4.584, 16.936], [-2.492, -6.02, 16.984], [-2.488, -4.583, 17.04], [0.02, -0.019, 14.247], [-2.507, -1.738, 14.199], [-0.013, -5.153, 14.244], [-4.983, -3.497, 14.207], [-2.508, -6.916, 14.215], [-6.235, -1.741, 14.301], [-1.268, -3.462, 14.294], [1.253, -6.932, 14.33], [-3.738, -5.193, 14.281], [-3.755, 0.001, 14.304], [-5.009, -6.073, 12.992], [0.007, -7.786, 13.01], [0.006, -2.595, 12.984], [-4.996, -0.866, 12.989], [-2.496, -4.33, 12.961], [-3.752, -7.8, 12.931], [-1.24, -0.862, 12.934], [-6.253, -4.337, 12.922], [-3.753, -2.602, 12.922], [-1.239, -6.056, 12.936], [-4.999, -3.463, 11.419], [0.0, -5.195, 11.419], [-7.498, 0.0, 11.419], [-2.499, -6.927, 11.419], [-2.499, -1.732, 11.419], [-3.749, -5.195, 11.399], [1.25, -6.927, 11.399], [-6.249, -1.732, 11.399], [-3.749, 0.0, 11.399], [-1.25, -3.463, 11.399], [-4.999, -0.866, 9.906], [0.0, -2.598, 9.906], [-4.999, -6.061, 9.906], [-2.499, -4.329, 9.906], [0.0, -7.792, 9.906], [-3.749, -2.598, 9.937], [1.25, -4.329, 9.937], [-3.749, -7.792, 9.937], [-1.25, -6.061, 9.937], [-1.25, -0.866, 9.937], [-2.499, -6.927, 8.358], [0.0, 0.0, 8.358], [-4.999, -3.463, 8.358], [-2.499, -1.732, 8.358], [0.0, -5.195, 8.358], [-3.749, 0.0, 8.414], [-6.249, -1.732, 8.414], [-3.749, -5.195, 8.414], [-1.25, -3.463, 8.414], [1.25, -6.927, 8.414], [-2.499, -4.329, 7.152], [-4.999, -6.061, 7.152], [-4.999, -0.866, 7.152], [0.0, -7.792, 7.152], [0.0, -2.598, 7.152], [-1.25, -6.061, 7.0], [-3.749, -7.792, 7.0], [-3.749, -2.598, 7.0], [-1.25, -0.866, 7.0], [-6.249, -4.329, 7.0]]}, "structure_after_dft": {"cell_A": [[-7.498, 0.0, 0.0], [2.499, -8.658, 0.0], [0.0, 0.0, 24.157]], "symbols": ["B", "N", "B", "N", "B", "N", "B", "N", "B", "N", "B", "N", "B", "N", "B", "N", "B", "N", "B", "N", "B", "N", "B", "N", "Ti", "Ti", "Ti", "Ti", "Ti", "N", "N", "N", "N", "N", "Ti", "Ti", "Ti", "Ti", "Ti", "N", "N", "N", "N", "N", "Ti", "Ti", "Ti", "Ti", "Ti", "N", "N", "N", "N", "N", "Ti", "Ti", "Ti", "Ti", "Ti", "N", "N", "N", "N", "N", "Ti", "Ti", "Ti", "Ti", "Ti", "N", "N", "N", "N", "N", "Ti", "Ti", "Ti", "Ti", "Ti", "N", "N", "N", "N", "N"], "positions_A": [[-6.25, -12.508, 16.86], [-6.238, -11.063, 17.001], [-7.484, -10.344, 16.999], [-7.485, -8.906, 17.023], [-8.744, -8.201, 16.896], [-8.745, -6.744, 16.84], [-3.746, -12.507, 16.925], [-3.745, -11.075, 17.063], [-4.988, -10.356, 16.932], [-4.995, -8.899, 16.809], [-6.247, -8.169, 16.978], [-6.235, -6.736, 17.133], [-7.48, -6.038, 16.933], [-7.488, -4.593, 16.801], [-1.229, -12.522, 16.921], [-1.238, -11.067, 16.858], [-2.505, -10.345, 16.961], [-2.495, -8.911, 17.017], [-3.732, -8.186, 16.896], [-3.736, -6.74, 16.914], [-4.998, -6.021, 16.958], [-4.992, -4.568, 16.916], [-2.494, -6.004, 16.929], [-2.485, -4.571, 17.016], [0.015, -0.021, 14.268], [-2.501, -1.734, 14.237], [-0.006, -5.135, 14.262], [-4.99, -3.51, 14.244], [-2.516, -6.916, 14.27], [-6.244, -1.735, 14.303], [-1.269, -3.462, 14.32], [1.249, -6.928, 14.317], [-3.734, -5.19, 14.299], [-3.749, -0.007, 14.324], [-5.006, -6.074, 13.01], [0.0, -7.782, 13.025], [0.006, -2.592, 12.999], [-4.999, -0.863, 13.012], [-2.499, -4.337, 12.981], [-3.756, -7.798, 12.94], [-1.243, -0.859, 12.936], [-6.249, -4.331, 12.924], [-3.756, -2.601, 12.933], [-1.243, -6.059, 12.945], [-4.999, -3.463, 11.457], [0.0, -5.195, 11.457], [-7.498, 0.0, 11.457], [-2.499, -6.927, 11.457], [-2.499, -1.732, 11.457], [-3.749, -5.195, 11.416], [1.25, -6.927, 11.416], [-6.249, -1.732, 11.416], [-3.749, 0.0, 11.416], [-1.25, -3.463, 11.416], [-4.999, -0.866, 9.919], [0.0, -2.598, 9.919], [-4.999, -6.061, 9.919], [-2.499, -4.329, 9.919], [0.0, -7.792, 9.919], [-3.749, -2.598, 9.956], [1.25, -4.329, 9.956], [-3.749, -7.792, 9.956], [-1.25, -6.061, 9.956], [-1.25, -0.866, 9.956], [-2.499, -6.927, 8.356], [0.0, 0.0, 8.356], [-4.999, -3.463, 8.356], [-2.499, -1.732, 8.356], [0.0, -5.195, 8.356], [-3.749, 0.0, 8.444], [-6.249, -1.732, 8.444], [-3.749, -5.195, 8.444], [-1.25, -3.463, 8.444], [1.25, -6.927, 8.444], [-2.499, -4.329, 7.158], [-4.999, -6.061, 7.158], [-4.999, -0.866, 7.158], [0.0, -7.792, 7.158], [0.0, -2.598, 7.158], [-1.25, -6.061, 7.022], [-3.749, -7.792, 7.022], [-3.749, -2.598, 7.022], [-1.25, -0.866, 7.022], [-6.249, -4.329, 7.022]]}}, {"contact_thickness": "7 planes", "contact_strains": [0.0247, 0.004], "area_A2": 64.92, "weight": 0.5, "values": {"electron_barrier_eV": 1.389, "hole_barrier_eV": 4.232, "work_function_of_slab_underside_eV": 3.095, "vacuum_level_change_on_adding_sheet_eV": -0.488, "rigid_work_of_separation_J_per_m2": 0.742, "spacing_between_outer_planes_A": 2.663}, "largest_force_eV_per_A": 0.011, "structure_from_learned_potential": {"cell_A": [[-7.498, 0.0, 0.0], [2.499, -8.658, 0.0], [0.0, 0.0, 25.644]], "symbols": ["B", "N", "B", "N", "B", "N", "B", "N", "B", "N", "B", "N", "B", "N", "B", "N", "B", "N", "B", "N", "B", "N", "B", "N", "Ti", "Ti", "Ti", "Ti", "Ti", "N", "N", "N", "N", "N", "Ti", "Ti", "Ti", "Ti", "Ti", "N", "N", "N", "N", "N", "Ti", "Ti", "Ti", "Ti", "Ti", "N", "N", "N", "N", "N", "Ti", "Ti", "Ti", "Ti", "Ti", "N", "N", "N", "N", "N", "Ti", "Ti", "Ti", "Ti", "Ti", "N", "N", "N", "N", "N", "Ti", "Ti", "Ti", "Ti", "Ti", "N", "N", "N", "N", "N", "Ti", "Ti", "Ti", "Ti", "Ti", "N", "N", "N", "N", "N"], "positions_A": [[-6.25, -12.52, 18.384], [-6.239, -11.078, 18.497], [-7.484, -10.357, 18.541], [-7.487, -8.915, 18.544], [-8.741, -8.207, 18.466], [-8.743, -6.758, 18.338], [-3.738, -12.517, 18.415], [-3.744, -11.084, 18.552], [-4.987, -10.37, 18.42], [-4.996, -8.914, 18.24], [-6.247, -8.178, 18.466], [-6.235, -6.75, 18.644], [-7.477, -6.043, 18.448], [-7.488, -4.6, 18.267], [-1.23, -12.531, 18.43], [-1.236, -11.074, 18.31], [-2.5, -10.35, 18.469], [-2.494, -8.92, 18.555], [-3.731, -8.198, 18.396], [-3.738, -6.75, 18.421], [-4.996, -6.033, 18.489], [-4.99, -4.585, 18.426], [-2.49, -6.02, 18.471], [-2.486, -4.584, 18.528], [0.02, -0.02, 15.735], [-2.507, -1.738, 15.686], [-0.014, -5.152, 15.732], [-4.983, -3.497, 15.693], [-2.508, -6.915, 15.702], [-6.235, -1.742, 15.787], [-1.268, -3.462, 15.78], [1.253, -6.932, 15.817], [-3.738, -5.193, 15.767], [-3.755, 0.001, 15.79], [-5.009, -6.074, 14.479], [0.008, -7.785, 14.498], [0.006, -2.595, 14.469], [-4.996, -0.866, 14.476], [-2.496, -4.33, 14.448], [-3.752, -7.8, 14.421], [-1.24, -0.861, 14.424], [-6.253, -4.338, 14.412], [-3.753, -2.602, 14.412], [-1.238, -6.056, 14.427], [-4.999, -3.463, 12.906], [0.0, -5.195, 12.906], [-7.498, 0.0, 12.906], [-2.499, -6.927, 12.906], [-2.499, -1.732, 12.906], [-3.749, -5.195, 12.881], [1.25, -6.927, 12.881], [-6.249, -1.732, 12.881], [-3.749, 0.0, 12.881], [-1.25, -3.463, 12.881], [-4.999, -0.866, 11.408], [0.0, -2.598, 11.408], [-4.999, -6.061, 11.408], [-2.499, -4.329, 11.408], [0.0, -7.792, 11.408], [-3.749, -2.598, 11.411], [1.25, -4.329, 11.411], [-3.749, -7.792, 11.411], [-1.25, -6.061, 11.411], [-1.25, -0.866, 11.411], [-2.499, -6.927, 9.911], [0.0, 0.0, 9.911], [-4.999, -3.463, 9.911], [-2.499, -1.732, 9.911], [0.0, -5.195, 9.911], [-3.749, 0.0, 9.941], [-6.249, -1.732, 9.941], [-3.749, -5.195, 9.941], [-1.25, -3.463, 9.941], [1.25, -6.927, 9.941], [-2.499, -4.329, 8.357], [-4.999, -6.061, 8.357], [-4.999, -0.866, 8.357], [0.0, -7.792, 8.357], [0.0, -2.598, 8.357], [-1.25, -6.061, 8.414], [-3.749, -7.792, 8.414], [-3.749, -2.598, 8.414], [-1.25, -0.866, 8.414], [-6.249, -4.329, 8.414], [-2.499, -1.732, 7.153], [-4.999, -3.463, 7.153], [-2.499, -6.927, 7.153], [0.0, -5.195, 7.153], [2.499, -8.658, 7.153], [-1.25, -3.463, 7.0], [-3.749, -5.195, 7.0], [-3.749, 0.0, 7.0], [1.25, -6.927, 7.0], [-6.249, -1.732, 7.0]]}, "structure_after_dft": {"cell_A": [[-7.498, 0.0, 0.0], [2.499, -8.658, 0.0], [0.0, 0.0, 25.644]], "symbols": ["B", "N", "B", "N", "B", "N", "B", "N", "B", "N", "B", "N", "B", "N", "B", "N", "B", "N", "B", "N", "B", "N", "B", "N", "Ti", "Ti", "Ti", "Ti", "Ti", "N", "N", "N", "N", "N", "Ti", "Ti", "Ti", "Ti", "Ti", "N", "N", "N", "N", "N", "Ti", "Ti", "Ti", "Ti", "Ti", "N", "N", "N", "N", "N", "Ti", "Ti", "Ti", "Ti", "Ti", "N", "N", "N", "N", "N", "Ti", "Ti", "Ti", "Ti", "Ti", "N", "N", "N", "N", "N", "Ti", "Ti", "Ti", "Ti", "Ti", "N", "N", "N", "N", "N", "Ti", "Ti", "Ti", "Ti", "Ti", "N", "N", "N", "N", "N"], "positions_A": [[-6.245, -12.508, 18.35], [-6.233, -11.064, 18.487], [-7.479, -10.344, 18.489], [-7.48, -8.906, 18.521], [-8.739, -8.202, 18.403], [-8.739, -6.746, 18.348], [-3.742, -12.508, 18.404], [-3.74, -11.076, 18.542], [-4.983, -10.356, 18.415], [-4.991, -8.899, 18.288], [-6.242, -8.17, 18.468], [-6.228, -6.736, 18.619], [-7.475, -6.038, 18.428], [-7.484, -4.594, 18.287], [-1.224, -12.521, 18.406], [-1.233, -11.066, 18.35], [-2.5, -10.345, 18.449], [-2.49, -8.912, 18.507], [-3.726, -8.187, 18.371], [-3.731, -6.739, 18.394], [-4.992, -6.021, 18.439], [-4.986, -4.568, 18.395], [-2.488, -6.005, 18.419], [-2.48, -4.572, 18.503], [0.016, -0.019, 15.754], [-2.503, -1.733, 15.72], [-0.006, -5.134, 15.748], [-4.99, -3.512, 15.73], [-2.52, -6.918, 15.756], [-6.243, -1.734, 15.781], [-1.269, -3.463, 15.797], [1.248, -6.927, 15.797], [-3.734, -5.19, 15.776], [-3.749, -0.008, 15.8], [-5.005, -6.075, 14.488], [-0.002, -7.779, 14.504], [0.005, -2.59, 14.478], [-5.002, -0.866, 14.488], [-2.497, -4.338, 14.458], [-3.755, -7.798, 14.429], [-1.243, -0.858, 14.427], [-6.251, -4.331, 14.414], [-3.756, -2.601, 14.423], [-1.244, -6.06, 14.438], [-4.999, -3.463, 12.942], [0.0, -5.195, 12.942], [-7.498, 0.0, 12.942], [-2.499, -6.927, 12.942], [-2.499, -1.732, 12.942], [-3.749, -5.195, 12.887], [1.25, -6.927, 12.887], [-6.249, -1.732, 12.887], [-3.749, 0.0, 12.887], [-1.25, -3.463, 12.887], [-4.999, -0.866, 11.421], [0.0, -2.598, 11.421], [-4.999, -6.061, 11.421], [-2.499, -4.329, 11.421], [0.0, -7.792, 11.421], [-3.749, -2.598, 11.43], [1.25, -4.329, 11.43], [-3.749, -7.792, 11.43], [-1.25, -6.061, 11.43], [-1.25, -0.866, 11.43], [-2.499, -6.927, 9.922], [0.0, 0.0, 9.922], [-4.999, -3.463, 9.922], [-2.499, -1.732, 9.922], [0.0, -5.195, 9.922], [-3.749, 0.0, 9.965], [-6.249, -1.732, 9.965], [-3.749, -5.195, 9.965], [-1.25, -3.463, 9.965], [1.25, -6.927, 9.965], [-2.499, -4.329, 8.36], [-4.999, -6.061, 8.36], [-4.999, -0.866, 8.36], [0.0, -7.792, 8.36], [0.0, -2.598, 8.36], [-1.25, -6.061, 8.437], [-3.749, -7.792, 8.437], [-3.749, -2.598, 8.437], [-1.25, -0.866, 8.437], [-6.249, -4.329, 8.437], [-2.499, -1.732, 7.159], [-4.999, -3.463, 7.159], [-2.499, -6.927, 7.159], [0.0, -5.195, 7.159], [2.499, -8.658, 7.159], [-1.25, -3.463, 7.028], [-3.749, -5.195, 7.028], [-3.749, 0.0, 7.028], [1.25, -6.927, 7.028], [-6.249, -1.732, 7.028]]}}], "run_times": ["starting structure from the learned potential PET-MAD, 2 runs (84 to 94 atoms): 53 to 63 s each on 16 vCPUs (AMD EPYC).", "r²SCAN+rVV10 relaxation in our DFT code, 2 runs (84 to 94 atoms): 253 to 358 s each on 16 vCPUs (AMD EPYC, Intel Xeon).", "r²SCAN+rVV10 single point in our DFT code, 2 runs (84 to 94 atoms): 68 to 100 s each on 60 vCPUs (AMD EPYC).", "r²SCAN+rVV10 single points on the whole and its two parts in our DFT code, 2 runs (84 to 94 atoms): 116 to 118 s each on 16 vCPUs (AMD EPYC)."]}